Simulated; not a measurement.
{"material": "amorphous Zn₅₈In₄₂ oxide", "nominal_atomic_percent": {"In": 19.0, "O": 54.75, "Zn": 26.24}, "how_its_cells_were_made": "The learned potential PET-MAD-S 1.6 cooled 6 melts of about 102 atoms (starting temperature 2800 to 3300 K) at 62 to 72 K/ps, with its pressure corrected to DFT's, to 45% of their starting temperature, and then to 300 K in a few ps. VASP, in r²SCAN+rVV10 without spin, then relaxed each glass's atoms and volume at 0 K. Springs kept the hot anions from pairing. So fast a quench leaves more disorder than a real glass has, and the composition may really crystallise or unmix.", "cells": 6, "density": {"method": "The volume that VASP's r²SCAN+rVV10 gave after the learned potential's quench.", "known_error": "It was 4% from the measured density (root mean square) in 45 oxide glasses and dense films.", "g_per_cm3": 6.28}, "thermal_conductivity": {"method": "Calculated by the harmonic theory of Allen and Feldman, in r²SCAN+rVV10 without spin, by our plane-wave PAW DFT code. That relaxed each cell's atoms again at its volume, to 0.003 eV/Å, and found its force constants by perturbation theory, at 500 eV and Γ. They were interpolated to 4×4×4 wavevectors, with the long-ranged forces of the Born charges. A mode's diffusivity sums its couplings to the others by the heat flux, and we gave that sum's delta function a Gaussian's standard deviation of 0.87 to 0.98 meV, which is four spacings of the lower half of the modes. The modes have Bose–Einstein statistics, and the structure is frozen at every temperature. Anharmonicity, the long free paths of sound waves, any electrons' heat and a film's interfaces are left out.", "known_error": "It usually reads low, and it failed its check on films. For about 55 bulk oxide glasses at room temperature, it gave a median 0.8 of the measured value, and 0.65 to 1.1 for eight in ten. About a quarter of those were measured as diffusivities, which we multiplied by our own heat capacities. For 19 oxide and nitride films the median was 0.8 too, but that range was 0.5 to 1.6, and it predicted the changes between one laboratory's films no better than assuming none. In–Zn and In–Ga–Zn oxides read 0.45 to 0.75, and no oxide of Hf or Zr could be checked. Other temperatures are nearly unchecked, and the cold values can be much lower still, as Si₃N₄'s was at 100 K.", "numerical_tests": "In tests on three to fourteen oxide cells each, other k-points, a higher cutoff or HSE06 moved the value at 300 K by under 2%. Twice the atoms moved Al₂O₃'s by 2%, and SiO₂'s by −1 ± 8%. VASP's force constants, with our own sum, agreed within 3% in two cells.", "at_300_k_w_per_m_k": 0.806, "its_standard_error_over_the_cells": 0.01, "by_cell_at_300_k_w_per_m_k": {"1": 0.816, "2": 0.803, "3": 0.793, "4": 0.803, "5": 0.759, "6": 0.858}, "thermal_diffusivity_at_300_k_mm2_per_s": 0.305, "by_temperature_w_per_m_k": {"100 K": 0.478, "150 K": 0.613, "200 K": 0.704, "250 K": 0.765, "300 K": 0.806, "400 K": 0.854, "500 K": 0.88, "600 K": 0.895}}, "minimum_thermal_conductivity": {"method": "Cahill and Pohl's formula, for comparison, with the speeds of sound from Voigt's averages of VASP's r²SCAN+rVV10 elastic constants. For those a learned potential proposed how the ions follow a strain.", "known_error": "For about 75 oxides and nitrides, the value at 300 K was a median 1.0 times the measured one, and 0.7 to 1.6 for eight in ten. Such cells' Young's moduli average about a fifth under the measured ones, so the speeds are probably a tenth low.", "longitudinal_and_transverse_speeds_km_per_s": [5.1, 2.45], "at_300_k_w_per_m_k": 0.92, "at_high_temperature_w_per_m_k": 1.0}, "thermodynamics": {"method": "Our harmonic sums over the same r²SCAN+rVV10 modes of our DFT code, at constant volume.", "known_error": "They weren't checked against measurements. They leave out anharmonicity, expansion, the glass transition and the configurational entropy.", "heat_capacity_j_per_g_k": {"100 K": 0.199, "150 K": 0.283, "200 K": 0.346, "250 K": 0.39, "300 K": 0.421, "400 K": 0.459, "500 K": 0.48, "600 K": 0.492}, "vibrational_entropy_at_300_k_j_per_k_and_mole_of_atoms": 23.2, "zero_point_energy_mev_per_atom": 58.0}, "vibrations": {"method": "Our sums over the same harmonic r²SCAN+rVV10 modes and Allen–Feldman diffusivities of our DFT code, with the cells pooled. A participation ratio is 1 where all atoms share a mode's energy equally.", "known_error": "They weren't checked against measurements. In four cells of various glasses, VASP's wavenumbers agreed within about 5 cm⁻¹ (root mean square). So small a cell describes the lowest band poorly, and overstates a localised mode's participation ratio.", "columns": ["per cent of the modes", "their mean diffusivity in mm²/s", "per cent of the conductivity at 300 K", "their mean participation ratio at Γ", "per cent of the infrared intensity at Γ, by the Born charges of every cell"], "by_wavenumber_per_cm": {"0 to 50": [1.9, 0.875, 6.6, 0.2, 0.3], "50 to 100": [11.0, 0.435, 19.3, 0.31, 1.3], "100 to 150": [14.2, 0.395, 22.1, 0.34, 2.1], "150 to 200": [9.8, 0.378, 14.3, 0.36, 3.4], "200 to 250": [8.7, 0.257, 8.2, 0.36, 4.9], "250 to 300": [6.3, 0.15, 3.3, 0.29, 8.3], "300 to 350": [6.1, 0.187, 3.8, 0.22, 16.7], "350 to 400": [6.7, 0.221, 4.7, 0.26, 20.6], "400 to 450": [7.3, 0.251, 5.4, 0.26, 16.8], "450 to 500": [7.2, 0.243, 4.7, 0.27, 10.7], "500 to 550": [7.3, 0.218, 3.9, 0.25, 6.0], "550 to 600": [6.4, 0.171, 2.4, 0.2, 4.5], "600 to 650": [5.0, 0.108, 1.1, 0.12, 2.7], "650 to 700": [1.9, 0.041, 0.1, 0.04, 1.3], "700 to 750": [0.2, 0.006, 0.0, 0.02, 0.2], "750 to 800": [0.1, 0.005, 0.0, 0.01, 0.1]}}, "dielectric_response": {"method": "Perturbation theory in r²SCAN+rVV10 by our DFT code, on a shifted 2×2×2 mesh, with the ions' part from the harmonic modes at Γ. One soft mode can dominate that part in a cell, so these are medians over every cell.", "known_error": "These weren't themselves checked against measurements. In 356 oxide cells both constants were a median 2% above those of a method in VASP, whose static constant erred by about 25% against measured oxides. That one was 1.6 to 1.8 times too high for five of nine films with much La or Zr, and only 0.4 to 0.6 of the four highest measured constants, those of Nb₂O₅, SrTa₂O₆, LaLuO₃ and a bismuth borate.", "electronic_dielectric_constant": 4.55, "static_dielectric_constant": 15.9, "mean_born_charges_e": {"In": 3.2, "O": -2.12, "Zn": 2.12}}, "run_times": ["r²SCAN+rVV10 relaxation, perturbation theory with a field and Allen–Feldman sums in our DFT code, 6 runs (97 to 104 atoms): 621 to 1,086 s each on 16 vCPUs (AMD EPYC)."]}